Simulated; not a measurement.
{"formula": "K2PuSe3", "space_group": "C2/m", "property": "Bader charges", "method": {"name": "r²SCAN+rVV10, with Bader's analysis of the density", "program": "our DFT code", "known_error": "In our tests on over 100 crystals, our DFT code's and VASP's mean charges of an element differed by 0.01 e in the median, and by about 0.3 e at most, in perchlorates, where our DFT code's match a calculation with all the electrons."}, "notes": ["A Bader charge is not an oxidation state: in a salt it's usually smaller, and in an alloy it also counts how the atoms share the space.", "Our own script averages the atoms' charges, and gives any maximum of the density on a bond between two like atoms of a non-metal or metalloid to those atoms.", "The values leave out spin–orbit coupling.", "The remaining notes are on the crystal's structure and ground state.", "A partly filled 5f shell has several states in r²SCAN, and a calculation can end in one that is up to 0.1 eV per atom above the lowest, with another gap and another ranking of the magnetic orders.", "r²SCAN puts the filled 5f levels of plutonium too high and the empty ones too low, so the real gap may be much wider than r²SCAN's.", "With spin–orbit coupling a gap in r²SCAN+rVV10 is usually too narrow, so it needn't be nearer the real one than the gap without.", "r²SCAN+rVV10 can choose the wrong magnetic order, or give one to a crystal that really has none."], "caution": "The crystal's structure or ground state is in some doubt; see the notes after the results.", "structure": {"cell": {"a": 7.476, "b": 13.087, "c": 7.907, "beta": 108.95}, "sites": [["K", "2a", 0, 0, 0], ["K", "2d", 0, 0.5, 0.5], ["K", "4g", 0, 0.3462, 0], ["Pu", "4h", 0, 0.1678, 0.5], ["Se", "4i", 0.2, 0, 0.7067], ["Se", "8j", 0.2429, 0.1861, 0.2884]], "relaxed_in": "r²SCAN+rVV10", "starting_structure": "a calculated one from the Alexandria database"}, "values": {"mean_charges_e": {"K": 0.8, "Pu": 1.85, "Se": -1.15}, "mean_basin_volumes_Å3": {"K": 21.6, "Pu": 20.5, "Se": 39.7}}, "ground_state": {"method": "r²SCAN+rVV10", "program": "our DFT code", "energy_above_hull_meV_per_atom": 0, "magnetic_order": "antiferromagnetic", "kind_of_order_is_decided_in_this_method": false}, "notes_on_the_results": {"notes": ["The remaining notes are on the crystal's structure and ground state.", "The ground state's moments on plutonium are the spins alone, without the orbital moments that spin–orbit coupling brings. The real moments on plutonium, and their order, may be quite different, or they may vanish.", "The magnetic order is undecided, since the lowest states are too close to rank with confidence.", "The ground state's band edges weren't searched for again with spin–orbit coupling, so its gap with that may be too wide."]}, "run_times": {"this_property": ["Our DFT code, r²SCAN+rVV10 single point with Bader charges (24 atoms, 60 k-points, spin-polarised): 15 min on 16 vCPUs (AMD EPYC)."]}}